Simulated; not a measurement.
{"material": "amorphous La₀.₉Ti₀.₁O₁.₅₅ on SiGe", "family": "amorphous insulators on silicon, germanium and other cubic channels", "design": {"channel": "SiGe", "host": "La", "guest": "Ti", "share": 0.1, "nitrogen": 0}, "what": "one cell of amorphous La₀.₉Ti₀.₁O₁.₅₅", "formula": "La32Ti4O56", "method": "Quenched from the melt with the learned potential PET-MAD, which also gave the vibrations, and relaxed with its cell in r²SCAN (our DFT code). The gap with vibrations is from one snapshot, so its difference from the gap at rest is noisy. A gap is at Γ. It passes over one filled level for every 20 anions, and up to as many empty ones that are spread over fewer than ten atoms. The optical permittivity is from r²SCAN in VASP.", "check_against_measurements": {"summary": "This method failed its check, against internal photoemission from one group on 12 channels and photoemission from seven groups on silicon. Between channels, a change in the insulator's conduction edge over the channel's valence edge was 0.68 eV off (root mean square), where 0.5 was allowed and predicting no change gives 0.70. A change of insulator was 0.69 eV off for electrons, against 0.64, and 0.87 for holes, against 0.92. Without silica, both were about twice as far off as predicting no change. Against internal photoemission, the conduction edges of insulators other than silica lay 0.5 eV too low on silicon, on average, and 0.5 eV too high on germanium. Barriers for holes were 0.7 eV too high on average, and Al₂O₃'s and HfO₂'s on silicon 0.9 to 2.3 eV too high. Nine of the alloy channels weren't compared, SiGe among them. The channel's gap, which the barrier for electrons subtracts, is unchecked, as are the density, the permittivity and the bonds.", "properties": {}}, "caveats": ["By our own rule, a cell is partly crystallised if its cations' strongest Bragg peak is over half a perfect crystal's. Glassy ones have 0.15 to 0.4 of it, and some lie between.", "The hybrid's gaps of these glasses can miss those of real films by about 2 eV either way. Silica's is 9.9 eV against a measured 8.9 (Afanas'ev and Stesmans, 2000)."], "quench_ps": 13.8, "partly_crystallised": false, "density_g_cm3": 5.855, "optical_permittivity_zz": 4.187, "gap_ev": {"r2scan": 3.55, "hse06": 4.595, "dielectric_dependent_pbe0": 5.246, "dielectric_dependent_pbe0_with_vibrations": 5.286}, "cations": {"La": {"anions_around": 6.531, "median_bond_angstrom": 2.46}, "Ti": {"anions_around": 4.5, "median_bond_angstrom": 1.849}}, "largest_force_left_ev_angstrom": 0.052, "structure_from_learned_potential": {"lattice_angstrom": [[11.648, 0.0, 0.0], [0.0, 11.648, 0.0], [0.0, 0.0, 11.648]], "sites_fractional": [["La", 0.3237, 0.8312, 0.4005], ["Ti", 0.8588, 0.555, 0.8089], ["La", 0.3603, 0.3815, 0.7772], ["La", 0.0735, 0.9443, 0.1484], ["O", 0.4745, 0.2973, 0.6059], ["La", 0.1298, 0.6307, 0.2719], ["La", 0.8525, 0.5151, 0.391], ["La", 0.629, 0.445, 0.6187], ["O", 0.1886, 0.9471, 0.9736], ["La", 0.3798, 0.4807, 0.4246], ["O", 0.355, 0.1763, 0.8334], ["O", 0.6779, 0.8466, 0.9145], ["La", 0.3425, 0.6701, 0.6996], ["Ti", 0.2165, 0.8816, 0.8315], ["O", 0.3467, 0.643, 0.3161], ["O", 0.4971, 0.5311, 0.7384], ["O", 0.4772, 0.6683, 0.0707], ["La", 0.6318, 0.3351, 0.2631], ["O", 0.8494, 0.2482, 0.1818], ["O", 0.5718, 0.5622, 0.4698], ["La", 0.5768, 0.6517, 0.8857], ["O", 0.7538, 0.0292, 0.7338], ["La", 0.0884, 0.0805, 0.4801], ["O", 0.7241, 0.7702, 0.1821], ["O", 0.6146, 0.1824, 0.3977], ["Ti", 0.8436, 0.9655, 0.605], ["Ti", 0.8916, 0.1471, 0.0688], ["O", 0.8806, 0.4094, 0.8588], ["La", 0.113, 0.5402, 0.8946], ["La", 0.5558, 0.9937, 0.3816], ["O", 0.0335, 0.5894, 0.4556], ["La", 0.5664, 0.6642, 0.2701], ["O", 0.2778, 0.2946, 0.1162], ["La", 0.3393, 0.1309, 0.6184], ["O", 0.159, 0.353, 0.8463], ["O", 0.0458, 0.1636, 0.0607], ["La", 0.6575, 0.9461, 0.099], ["La", 0.8401, 0.1733, 0.3676], ["O", 0.1416, 0.7509, 0.7853], ["La", 0.6619, 0.7416, 0.5702], ["O", 0.5303, 0.7706, 0.7183], ["O", 0.8732, 0.9872, 0.067], ["O", 0.9189, 0.6657, 0.9105], ["O", 0.9738, 0.913, 0.5175], ["O", 0.6007, 0.2235, 0.1014], ["O", 0.2221, 0.8368, 0.2217], ["O", 0.3602, 0.8271, 0.8562], ["O", 0.7293, 0.9442, 0.5046], ["O", 0.9889, 0.0308, 0.3059], ["O", 0.7183, 0.5217, 0.2368], ["La", 0.4215, 0.1874, 0.0311], ["La", 0.3622, 0.4871, 0.084], ["O", 0.9856, 0.0517, 0.815], ["La", 0.8535, 0.8588, 0.3279], ["O", 0.8525, 0.8233, 0.6839], ["O", 0.1538, 0.2219, 0.6177], ["O", 0.511, 0.0288, 0.6119], ["O", 0.9827, 0.7674, 0.196], ["O", 0.2731, 0.4891, 0.6081], ["O", 0.1986, 0.4364, 0.3547], ["O", 0.2846, 0.0309, 0.4497], ["La", 0.6447, 0.1694, 0.5969], ["O", 0.7262, 0.0073, 0.2774], ["O", 0.7343, 0.5917, 0.7176], ["O", 0.7205, 0.5437, 0.958], ["O", 0.9684, 0.5064, 0.226], ["O", 0.0254, 0.267, 0.3933], ["O", 0.2229, 0.9954, 0.7297], ["O", 0.6946, 0.2893, 0.7503], ["O", 0.1666, 0.531, 0.096], ["O", 0.3042, 0.5601, 0.8749], ["La", 0.1044, 0.4065, 0.5386], ["La", 0.5365, 0.9477, 0.8019], ["O", 0.8824, 0.1243, 0.5691], ["O", 0.4774, 0.446, 0.2487], ["O", 0.8019, 0.7005, 0.434], ["La", 0.8697, 0.8914, 0.87], ["O", 0.8118, 0.1865, 0.9441], ["La", 0.886, 0.2139, 0.7606], ["La", 0.0321, 0.728, 0.6008], ["La", 0.8444, 0.6237, 0.1058], ["La", 0.3668, 0.8386, 0.074], ["O", 0.4844, 0.9916, 0.9944], ["O", 0.4912, 0.8941, 0.2186], ["O", 0.2298, 0.7493, 0.5475], ["O", 0.7617, 0.3515, 0.4682], ["La", 0.1544, 0.1557, 0.8711], ["O", 0.4754, 0.373, 0.9519], ["O", 0.5264, 0.8014, 0.4351], ["La", 0.097, 0.3367, 0.2058], ["La", 0.6824, 0.346, 0.9475], ["O", 0.984, 0.552, 0.7074]]}, "structure_after_r2scan": {"lattice_angstrom": [[11.9, 0.009, 0.002], [0.009, 11.339, -0.259], [0.002, -0.259, 11.634]], "sites_fractional": [["La", 0.3311, 0.8161, 0.4058], ["Ti", 0.8476, 0.5771, 0.813], ["La", 0.3791, 0.3715, 0.7799], ["La", 0.0535, 0.9313, 0.1427], ["O", 0.4904, 0.2822, 0.6273], ["La", 0.1185, 0.6349, 0.2754], ["La", 0.8423, 0.5221, 0.3784], ["La", 0.6355, 0.4527, 0.6069], ["O", 0.1845, 0.9338, 0.9871], ["La", 0.373, 0.4587, 0.4021], ["O", 0.3727, 0.1674, 0.8436], ["O", 0.6527, 0.8762, 0.8998], ["La", 0.333, 0.6544, 0.6937], ["Ti", 0.2162, 0.8621, 0.8462], ["O", 0.361, 0.6272, 0.2913], ["O", 0.4965, 0.5283, 0.7304], ["O", 0.4743, 0.6682, 0.0671], ["La", 0.6262, 0.3313, 0.2681], ["O", 0.8466, 0.2556, 0.1991], ["O", 0.5668, 0.4968, 0.4184], ["La", 0.5651, 0.6637, 0.8808], ["O", 0.793, 0.0579, 0.7298], ["La", 0.1081, 0.074, 0.4498], ["O", 0.7214, 0.7707, 0.1726], ["O", 0.6264, 0.1945, 0.4216], ["Ti", 0.88, 0.9846, 0.6023], ["Ti", 0.8821, 0.1515, 0.0804], ["O", 0.9002, 0.4538, 0.9072], ["La", 0.0996, 0.5216, 0.8884], ["La", 0.551, 0.0049, 0.395], ["O", 0.0137, 0.5919, 0.4533], ["La", 0.5781, 0.6712, 0.2749], ["O", 0.2424, 0.2908, 0.0603], ["La", 0.3502, 0.1233, 0.6206], ["O", 0.1076, 0.3193, 0.8186], ["O", 0.0355, 0.1502, 0.0808], ["La", 0.642, 0.9555, 0.1017], ["La", 0.8423, 0.1764, 0.3843], ["O", 0.1453, 0.7305, 0.7843], ["La", 0.6637, 0.7879, 0.5961], ["O", 0.5039, 0.7726, 0.7114], ["O", 0.8545, 0.9898, 0.07], ["O", 0.9009, 0.7027, 0.9002], ["O", 0.0002, 0.9113, 0.5176], ["O", 0.6176, 0.2036, 0.0951], ["O", 0.2063, 0.8442, 0.2409], ["O", 0.3507, 0.7989, 0.8834], ["O", 0.7592, 0.9755, 0.5062], ["O", 0.9744, 0.0209, 0.3038], ["O", 0.7093, 0.5099, 0.2055], ["La", 0.4284, 0.2064, 0.0502], ["La", 0.3526, 0.5002, 0.0821], ["O", 0.0078, 0.0598, 0.8266], ["La", 0.8369, 0.86, 0.3261], ["O", 0.8641, 0.8389, 0.677], ["O", 0.191, 0.2183, 0.568], ["O", 0.5305, 0.0183, 0.6263], ["O", 0.9687, 0.7587, 0.2006], ["O", 0.279, 0.4727, 0.5945], ["O", 0.1877, 0.4418, 0.3415], ["O", 0.3254, 0.0219, 0.4456], ["La", 0.659, 0.1669, 0.6254], ["O", 0.7135, 0.0114, 0.2815], ["O", 0.729, 0.6147, 0.7072], ["O", 0.7151, 0.5612, 0.935], ["O", 0.9639, 0.5037, 0.217], ["O", 0.0378, 0.2577, 0.3783], ["O", 0.2639, 0.9682, 0.748], ["O", 0.7214, 0.3243, 0.7528], ["O", 0.1627, 0.552, 0.0898], ["O", 0.2927, 0.5331, 0.8713], ["La", 0.105, 0.3973, 0.526], ["La", 0.4791, 0.9547, 0.8192], ["O", 0.9344, 0.1388, 0.5708], ["O", 0.4399, 0.3605, 0.2238], ["O", 0.7531, 0.7021, 0.4257], ["La", 0.852, 0.9219, 0.866], ["O", 0.8318, 0.2045, 0.948], ["La", 0.9236, 0.2404, 0.7707], ["La", 0.032, 0.7259, 0.6083], ["La", 0.8438, 0.6198, 0.0922], ["La", 0.3564, 0.8351, 0.0969], ["O", 0.4556, 0.996, 0.0211], ["O", 0.4907, 0.8865, 0.2339], ["O", 0.2271, 0.7281, 0.5376], ["O", 0.7927, 0.364, 0.4792], ["La", 0.1685, 0.1511, 0.909], ["O", 0.4886, 0.3811, 0.9565], ["O", 0.5293, 0.8004, 0.4475], ["La", 0.0819, 0.3363, 0.1961], ["La", 0.6914, 0.3572, 0.953], ["O", 0.9703, 0.5484, 0.7126]]}, "run_times": ["r²SCAN and HSE06 on the channel's crystal in our DFT code (8 atoms): 40 s on 16 vCPUs (AMD EPYC).", "melt, quench and vibrations of the glass with PET-MAD, 6 runs (92 atoms): 1,781 to 1,910 s each on 4 vCPUs (AMD EPYC).", "r²SCAN relaxation of the glass in our DFT code, 6 runs (92 atoms): 167 to 620 s each on 16 vCPUs (AMD EPYC).", "levels of the glass in our DFT code, once with HSE06 and twice with dielectric-dependent PBE0, 6 runs (92 atoms): 241 to 458 s each on 16 vCPUs (AMD EPYC, Intel Xeon).", "melt and quench of the insulator on the channel with PET-MAD, 10 runs (211 atoms): 438 to 1,113 s each on 16 vCPUs (AMD EPYC, Intel Xeon).", "r²SCAN relaxation of the stack in our DFT code, 10 runs (211 atoms): 295 to 968 s each on 16 vCPUs (Intel Xeon)."]}